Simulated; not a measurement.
{"material": "amorphous SiO₂/largely crystalline HfO₂ with an oxide layer of 75% Ba and 25% Ga", "family": "dipole layers between amorphous silica and largely crystalline hafnia", "design": {"dopant": "Ba", "codopant": "Ga", "share": 25}, "added_cations_1e14_per_cm2": {"Ba": 5.44, "Ga": 1.81}, "method": "Learned potentials made this structure. NEP89 quenched the two films, and PET-MAD relaxed them, and then, with every mass set to 25 u, melted the middle of the stack at 5000 K, held it at 3200 K for 4.5 ps, cooled it to 1400 K in 9 ps and then to 100 K, and relaxed it. r²SCAN at 500 eV (PAW, Γ point, dipole correction) then relaxed it for up to 12 steps, towards 0.12 eV/Å. Atoms tagged 0 stayed where the potentials put them, and those tagged 2 moved as one body. The undoped stacks' and crystalline oxides' values were calculated beforehand in the DFT code, with the same PAW files. A threshold shift is the vacuum step of a blank, which is the same stack with a layer of HfO₂, less this stack's.", "check_against_measurements": "This method missed its check: for six elements, differences between mean shifts were 0.32 V off, where 0.25 was allowed and predicting no change gives 0.44. That supports a large change's direction, and not its size. The other quantities are unchecked. No measured shift was compared for Ba. No measured shift was compared for Ga.", "limits": "There is no silicon channel, gate metal or fixed charge, and the layer was put at the interface by hand. The potentials have no explicit long-range electrostatics. PET-MAD's energies favour large dipoles more than r²SCAN's do, so it probably exaggerates differences between layers. The slab's free faces can set its gap. The melt's height is fixed by an assumed volume for each oxide, which the added thickness mostly repeats.", "note": "This is one small glass. Its step scatters from glass to glass by 0.6 to 1.2 V, depending on the layer, so only the mean of many is a prediction. A state's shares are as the DFT code divides it among the atoms, and another division would give other shares.", "zero_of_the_shifts": "The blank only adds HfO₂ to HfO₂, which should shift nothing, yet its vacuum step lies 0.26 ± 0.05 V from that of the stack with no layer, for an unknown cause. So the zero of these shifts is unsure by about that much, and those from the blank were mostly more negative than the measured ones.", "threshold_shift_of_all_cells_V": {"mean": -0.986, "standard_error": 0.088, "cells": 128, "mean_from_the_stack_with_no_layer": -0.721}, "r2SCAN": {"vacuum_step_hafnia_less_silica_eV": -0.875, "slab_gap_eV": 3.461, "highest_filled_state_shares": {"O": 0.92, "Si": 0.0, "Hf": 0.03, "Ba": 0.03, "Ga": 0.02}, "lowest_empty_state_shares": {"O": 0.48, "Si": 0.02, "Hf": 0.18, "Ba": 0.28, "Ga": 0.05}, "threshold_shift_V": -0.696, "largest_force_left_eV_per_angstrom": 0.769, "dopants": {"Ba": {"effective_coordination_number": 5.47, "oxygen_bond_angstrom": 2.68, "share_of_its_oxygens_on_Si": 0.76, "share_of_its_oxygens_on_Hf": 0.2}, "Ga": {"effective_coordination_number": 3.58, "oxygen_bond_angstrom": 1.86, "share_of_its_oxygens_on_Si": 0.14, "share_of_its_oxygens_on_Hf": 0.57}}, "Si_O_Si_bridges": 42, "oxygens_on_one_Si": 12, "O_O_bonds": 0}, "structure_from_the_learned_potentials": {"cell_angstrom": [10.5, 10.5, 29.0], "elements": "O Si Si O O Si Si O O Si O O O O O O Si Si O O O O O Si O O O O O Si O O Si Si Si O O O O O Si O Si O O Si O Si O O O O O O Si Si Si O Si O Si O O O O O Si Si Si O O O O O O O Hf O O Hf Hf O Hf O Hf O O Hf O O O Hf O O Hf O Hf O O Hf O O O O Hf O O O Hf Hf O O O Hf O Hf O Hf O O O Hf O Hf O Hf O O O Hf O O Hf O O Hf O Hf O O O Hf O O O Ba O Ga O Ba O Ba O Ga O O Ba Ba Ba O O", "tags": "01110110100100100000110011110000010110001101001101000110001101001101100012212112121121211212222111121122221221122221211121122112121112212211212211111111111111111", "positions_angstrom": [[3.617, 1.126, 7.226], [1.514, 1.218, 10.544], [8.437, 9.763, 11.014], [8.645, 0.758, 10.311], [2.63, 7.328, 5.399], [9.166, 5.423, 12.111], [3.44, 9.944, 11.869], [6.095, 4.151, 5.636], [10.131, 4.504, 12.937], [1.507, 3.139, 6.022], [9.418, 0.23, 5.853], [1.249, 7.892, 9.587], [2.141, 4.634, 5.783], [0.182, 6.115, 5.845], [6.34, 2.851, 9.965], [10.441, 2.784, 5.69], [6.279, 2.517, 5.826], [1.749, 6.162, 6.175], [7.219, 9.412, 6.705], [8.988, 1.961, 7.776], [4.206, 9.54, 10.415], [8.828, 9.968, 12.552], [2.459, 2.173, 5.125], [8.832, 9.543, 6.806], [8.054, 4.637, 11.165], [3.093, 8.729, 12.872], [5.365, 7.379, 11.055], [9.22, 7.954, 14.962], [9.32, 8.074, 6.41], [2.61, 7.685, 8.495], [4.846, 8.746, 6.166], [6.202, 2.205, 7.425], [6.778, 5.261, 6.627], [9.421, 9.048, 16.172], [9.443, 6.507, 6.781], [0.504, 1.04, 9.309], [6.828, 9.508, 10.953], [1.699, 2.822, 7.617], [9.465, 6.393, 8.413], [7.808, 2.2, 5.375], [7.903, 6.934, 14.695], [3.144, 5.909, 11.333], [3.26, 8.761, 5.942], [10.089, 6.315, 11.039], [5.09, 1.649, 5.11], [9.194, 1.832, 6.151], [2.881, 1.727, 9.761], [5.601, 8.744, 10.223], [9.324, 9.931, 8.304], [8.375, 6.382, 13.194], [3.969, 6.852, 8.808], [2.619, 8.9, 7.42], [6.53, 4.688, 8.126], [9.303, 8.533, 10.358], [6.533, 4.024, 11.143], [3.077, 2.262, 8.253], [6.088, 8.315, 7.072], [6.265, 6.781, 6.582], [10.19, 7.262, 9.705], [1.914, 10.322, 11.288], [3.602, 1.123, 5.595], [5.372, 4.985, 10.452], [8.343, 5.433, 6.282], [1.749, 6.509, 7.783], [0.191, 9.979, 15.776], [3.599, 6.132, 16.319], [5.746, 3.326, 8.504], [9.468, 0.907, 8.914], [4.357, 6.251, 10.392], [5.972, 8.356, 8.705], [3.092, 10.142, 5.092], [4.138, 3.494, 8.353], [4.269, 2.67, 20.085], [0.356, 7.946, 21.884], [0.405, 9.697, 23.839], [9.471, 9.731, 19.805], [1.771, 9.695, 22.364], [4.264, 9.676, 20.184], [1.404, 0.65, 18.222], [7.02, 2.689, 22.383], [0.23, 7.953, 19.671], [5.608, 0.944, 21.894], [8.126, 2.723, 18.682], [3.964, 0.885, 18.294], [9.611, 4.44, 23.475], [7.781, 6.014, 16.051], [8.464, 9.693, 23.904], [0.186, 4.566, 19.7], [1.066, 2.246, 11.642], [8.131, 4.438, 22.096], [6.742, 4.341, 18.164], [7.02, 6.19, 22.382], [3.206, 9.694, 23.898], [8.465, 6.193, 23.904], [1.77, 2.694, 22.361], [4.167, 8.146, 18.169], [5.461, 7.913, 19.741], [2.267, 2.324, 16.598], [1.604, 4.554, 18.292], [7.023, 9.691, 22.378], [1.514, 9.684, 20.26], [6.757, 9.699, 20.186], [5.65, 2.689, 23.855], [5.604, 4.438, 21.896], [1.77, 6.196, 22.364], [2.886, 7.946, 22.08], [9.465, 6.373, 19.555], [8.134, 7.941, 22.091], [9.61, 7.942, 23.474], [5.38, 4.414, 19.77], [6.789, 6.099, 20.122], [5.605, 7.934, 21.896], [8.464, 2.688, 23.908], [9.612, 0.942, 23.473], [5.65, 6.187, 23.855], [2.907, 9.644, 18.716], [0.354, 4.444, 21.883], [5.381, 0.945, 19.801], [9.499, 2.689, 20.112], [8.03, 9.891, 16.316], [0.407, 2.695, 23.84], [2.811, 2.682, 18.542], [6.794, 2.738, 20.256], [4.353, 4.443, 23.476], [5.649, 9.691, 23.845], [2.976, 6.235, 18.131], [1.396, 6.24, 20.268], [2.888, 0.943, 22.078], [9.503, 8.324, 17.654], [4.353, 7.942, 23.476], [1.503, 2.645, 20.136], [4.106, 4.197, 18.123], [0.118, 0.945, 19.786], [2.884, 4.447, 22.08], [0.406, 6.193, 23.841], [7.944, 9.748, 18.433], [0.359, 0.949, 21.882], [4.354, 0.942, 23.475], [9.466, 1.262, 17.942], [4.288, 0.59, 12.581], [8.137, 0.941, 22.088], [7.957, 6.055, 18.2], [3.207, 2.694, 23.891], [3.207, 6.196, 23.896], [1.661, 7.928, 18.26], [5.24, 4.233, 15.908], [0.121, 2.343, 15.193], [1.674, 3.283, 15.179], [9.256, 4.359, 18.165], [3.522, 3.238, 12.005], [2.951, 4.087, 14.299], [4.048, 6.671, 13.79], [6.125, 3.562, 12.61], [0.456, 1.152, 16.616], [6.965, 7.93, 18.312], [4.269, 6.167, 19.763], [6.432, 10.053, 13.88], [9.392, 2.222, 12.897], [0.48, 8.41, 12.861], [6.855, 1.032, 18.333], [6.487, 7.651, 14.414]]}, "structure_after_r2SCAN": {"cell_angstrom": [10.5, 10.5, 29.0], "elements": "O Si Si O O Si Si O O Si O O O O O O Si Si O O O O O Si O O O O O Si O O Si Si Si O O O O O Si O Si O O Si O Si O O O O O O Si Si Si O Si O Si O O O O O Si Si Si O O O O O O O Hf O O Hf Hf O Hf O Hf O O Hf O O O Hf O O Hf O Hf O O Hf O O O O Hf O O O Hf Hf O O O Hf O Hf O Hf O O O Hf O Hf O Hf O O O Hf O O Hf O O Hf O Hf O O O Hf O O O Ba O Ga O Ba O Ba O Ga O O Ba Ba Ba O O", "tags": "01110110100100100000110011110000010110001101001101000110001101001101100012212112121121211212222111121122221221122221211121122112121112212211212211111111111111111", "positions_angstrom": [[3.617, 1.126, 7.226], [1.58, 1.149, 10.488], [8.627, 9.737, 11.058], [8.795, 0.751, 10.35], [2.63, 7.328, 5.399], [9.194, 5.311, 11.893], [3.7, 10.221, 11.862], [6.095, 4.151, 5.636], [10.065, 4.38, 12.793], [1.507, 3.139, 6.022], [9.418, 0.23, 5.853], [1.303, 7.902, 9.586], [2.141, 4.634, 5.783], [0.182, 6.115, 5.845], [6.265, 2.871, 9.984], [10.441, 2.784, 5.69], [6.279, 2.517, 5.826], [1.749, 6.162, 6.175], [7.219, 9.412, 6.705], [8.988, 1.961, 7.776], [4.473, 9.793, 10.428], [9.068, 9.926, 12.566], [2.459, 2.173, 5.125], [8.832, 9.543, 6.806], [8.006, 4.598, 10.992], [3.635, 8.989, 12.901], [5.415, 7.456, 11.008], [9.729, 7.865, 14.472], [9.32, 8.074, 6.41], [2.61, 7.685, 8.495], [4.846, 8.746, 6.166], [6.202, 2.205, 7.425], [6.778, 5.261, 6.627], [9.987, 9.088, 15.509], [9.443, 6.507, 6.781], [0.607, 0.913, 9.222], [7.025, 9.471, 10.959], [1.699, 2.822, 7.617], [9.465, 6.393, 8.413], [7.808, 2.2, 5.375], [8.274, 7.014, 14.329], [3.095, 6.208, 11.319], [3.26, 8.761, 5.942], [10.216, 6.142, 10.868], [5.09, 1.649, 5.11], [9.194, 1.832, 6.151], [2.925, 1.751, 9.759], [5.742, 8.832, 10.225], [9.324, 9.931, 8.304], [8.422, 6.404, 12.832], [3.969, 6.852, 8.808], [2.619, 8.9, 7.42], [6.53, 4.688, 8.126], [9.431, 8.485, 10.358], [6.472, 4.061, 11.124], [3.077, 2.262, 8.253], [6.088, 8.315, 7.072], [6.265, 6.781, 6.582], [10.239, 7.223, 9.661], [2.112, 10.315, 11.264], [3.602, 1.123, 5.595], [5.277, 5.031, 10.484], [8.343, 5.433, 6.282], [1.749, 6.509, 7.783], [0.712, 10.044, 15.002], [4.418, 6.044, 15.975], [5.746, 3.326, 8.504], [9.531, 0.9, 8.912], [4.362, 6.361, 10.379], [5.972, 8.356, 8.705], [3.092, 10.142, 5.092], [4.138, 3.494, 8.353], [4.968, 2.495, 19.489], [1.068, 7.832, 21.256], [1.117, 9.583, 23.211], [10.16, 9.599, 19.315], [2.483, 9.581, 21.736], [4.953, 9.568, 19.598], [2.101, 0.659, 17.575], [7.732, 2.574, 21.754], [0.899, 7.88, 19.042], [6.32, 0.829, 21.266], [8.756, 2.582, 18.074], [4.674, 0.74, 17.655], [10.324, 4.325, 22.846], [8.258, 5.978, 15.581], [9.176, 9.579, 23.276], [0.826, 4.451, 19.02], [1.04, 2.181, 11.536], [8.843, 4.324, 21.468], [7.299, 4.141, 17.542], [7.732, 6.075, 21.754], [3.918, 9.579, 23.27], [9.178, 6.079, 23.276], [2.483, 2.58, 21.733], [4.89, 8.079, 17.591], [6.189, 7.835, 19.123], [3.318, 2.353, 15.923], [2.087, 4.418, 17.402], [7.735, 9.576, 21.75], [2.213, 9.623, 19.617], [7.463, 9.63, 19.579], [6.362, 2.575, 23.226], [6.316, 4.324, 21.268], [2.482, 6.081, 21.736], [3.598, 7.832, 21.452], [10.184, 6.304, 18.814], [8.846, 7.826, 21.462], [10.322, 7.827, 22.846], [6.028, 4.295, 19.192], [7.486, 5.947, 19.493], [6.318, 7.82, 21.267], [9.176, 2.574, 23.279], [10.324, 0.828, 22.845], [6.362, 6.073, 23.227], [3.621, 9.533, 18.112], [1.066, 4.33, 21.254], [6.078, 0.809, 19.194], [10.191, 2.591, 19.474], [8.6, 9.904, 15.721], [1.119, 2.58, 23.212], [3.532, 2.482, 17.961], [7.485, 2.608, 19.652], [5.065, 4.328, 22.848], [6.361, 9.577, 23.217], [3.639, 6.132, 17.692], [2.129, 6.055, 19.567], [3.6, 0.829, 21.45], [10.287, 8.539, 17.021], [5.065, 7.828, 22.848], [2.186, 2.581, 19.494], [4.604, 4.162, 17.733], [0.781, 0.832, 19.2], [3.596, 4.333, 21.452], [1.118, 6.079, 23.212], [8.674, 9.702, 17.859], [1.071, 0.834, 21.254], [5.066, 0.827, 22.846], [10.034, 0.977, 17.473], [4.344, 1.023, 12.493], [8.849, 0.827, 21.459], [8.519, 5.869, 17.612], [3.919, 2.58, 23.263], [3.919, 6.082, 23.267], [2.351, 7.862, 17.652], [5.548, 3.934, 15.302], [0.616, 2.613, 15.338], [2.089, 3.701, 15.415], [9.83, 4.234, 17.572], [3.24, 3.525, 11.972], [2.906, 4.65, 14.157], [4.53, 6.788, 13.634], [6.07, 3.723, 12.624], [1.07, 1.014, 16.088], [7.733, 7.846, 17.748], [4.994, 6.118, 19.25], [6.525, 10.174, 13.922], [9.717, 2.02, 13.162], [1.067, 8.127, 12.464], [7.465, 0.934, 17.674], [6.918, 7.85, 14.26]]}, "run_times": ["melt and quench of 2 cells with the learned potential PET-MAD, 64 runs (161 atoms): 2,061 to 5,702 s each on 4 vCPUs (AMD EPYC, Intel Xeon).", "r²SCAN relaxation, 128 runs (161 atoms): 118 to 1,322 s each on 16 vCPUs (AMD EPYC, Intel Xeon).", "HSE06 single point, 4 runs (161 atoms): 533 to 965 s each on 16 vCPUs (AMD EPYC, Intel Xeon)."]}